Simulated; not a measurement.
{"formula": "Ni7CuZn4", "space_group": "P-1", "property": "relaxed structure and formation energy", "method": {"name": "r²SCAN", "program": "dft", "known_error": "On magnetic metals in our tests, it missed measured formation enthalpies by 0.08 eV per atom and volumes by 2% on average. Its competing phases and elements may have used any of our builds. Put on one zero, their energies agreed within 0.13 meV per atom in nine of ten, but about one magnetic run in fifty ended in another state."}, "notes": ["A learned potential took the relaxation's first steps, and DFT finished it. No distortion of lower symmetry was looked for, except any that an order of spins or orbitals brings, so the crystal may be unstable against one.", "The hull is built from a list of measured and predicted phases of these elements, in the same method. Most of those were relaxed by a learned potential and then loosely by DFT, which in a few left the potential's cell as it was.", "In our tests the cohesive energies of 22 transition metals missed by 0.4 eV per atom on average, and a compound carries its elements' errors in proportion.", "The states at the Fermi level are averaged over about 0.1 eV.", "A label such as Ni1 counts that element's sites, in the structure's order.", "The formation energy is relative to ferromagnetic fcc Ni, fcc Cu and hcp Zn.", "Our list of phases has no other structure of this formula, so none was compared."], "caution": "Some of these results are doubtful; see the notes after them.", "structure": {"cell": {"a": 4.38, "b": 5.016, "c": 6.639, "alpha": 78.89, "beta": 71.33, "gamma": 89.72}, "sites": [["Ni", "1a", 0, 0, 0], ["Ni", "2i", 0.1718, 0.4169, 0.3305], ["Ni", "2i", 0.3303, 0.834, 0.6683], ["Ni", "2i", 0.4976, 0.7486, 0.9967], ["Cu", "1c", 0, 0.5, 0], ["Zn", "2i", 0.1733, 0.9217, 0.329], ["Zn", "2i", 0.3276, 0.3364, 0.6701]], "relaxed_in": "r²SCAN", "before_relaxation": {"source": "a calculated one from the Alexandria database", "space_group": "P-1", "cell": {"a": 4.444, "b": 5.088, "c": 6.722, "alpha": 78.99, "beta": 71.31, "gamma": 89.8}, "sites": [["Ni", "1a", 0, 0, 0], ["Ni", "2i", 0.1724, 0.4178, 0.3311], ["Ni", "2i", 0.3304, 0.8326, 0.6678], ["Ni", "2i", 0.4967, 0.7476, 0.997], ["Cu", "1c", 0, 0.5, 0], ["Zn", "2i", 0.1743, 0.9234, 0.3277], ["Zn", "2i", 0.3271, 0.3354, 0.6707]]}}, "values": {"formation_energy_eV_per_atom": -0.105, "energy_above_hull_meV_per_atom": 64, "cohesive_energy_eV_per_atom": 3.63, "band_gap_eV": 0.0, "states_at_fermi_level_per_eV_per_atom": 0.72, "unenhanced_sommerfeld_coefficient_mJ_per_K2_per_mol_of_atoms": 1.69, "density_g_per_cm3": 9.03, "volume_Å3_per_atom": 11.28, "magnetic_order": "ferromagnetic", "kind_of_order_is_decided_in_this_method": false, "net_moment_μB_per_formula_unit": 1.43, "dimensions_of_bonding": 3, "is_polar": false, "nearest_neighbours_Å": {"Ni–Ni": 2.48, "Ni–Zn": 2.48, "Cu–Zn": 2.49}, "neighbours": {"Ni1": "4 Zn (2 at 2.50 and 2 at 2.51 Å), 2 Cu at 2.51 Å and 6 Ni (4 at 2.51 and 2 at 2.55 Å) [cuboctahedron]", "Ni2 and Ni3": "5 Ni at 2.48 to 2.56 Å, 6 Zn at 2.49 to 2.58 Å and 1 Cu at 2.50 to 2.51 Å [cuboctahedron]", "Ni4": "7 Ni at 2.48 to 2.55 Å, 3 Zn (1 at 2.48, 1 at 2.52 and 1 at 2.53 Å) and 2 Cu at 2.51 and 2.53 Å [cuboctahedron]", "Cu": "2 Zn at 2.49 Å and 10 Ni (2 at 2.50, 6 at 2.51 and 2 at 2.53 Å) [cuboctahedron]", "Zn1": "9 Ni at 2.48 to 2.58 Å and 3 Zn (1 at 2.54, 1 at 2.55 and 1 at 2.56 Å) [cuboctahedron]", "Zn2": "1 Cu at 2.49 Å, 8 Ni at 2.49 to 2.57 Å and 3 Zn (1 at 2.54 and 2 at 2.55 Å) [cuboctahedron]"}, "lowest_mixture_of_other_formulas": [{"formula": "NiZn", "space_group": "P4/mmm", "share_of_atoms": 0.667, "formation_energy_eV_per_atom": -0.254, "structure_is_from": "the Materials Project"}, {"formula": "Ni", "share_of_atoms": 0.25}, {"formula": "Cu", "share_of_atoms": 0.083}], "energy_above_that_mixture_meV_per_atom": 64}, "notes_on_the_results": {"notes": ["The magnetic order is undecided, since the lowest states are too close to rank with confidence. DFT often gives a metal weak moments that the real one lacks, so this one's may not be real."]}, "run_times": {"relaxation_and_ground_state": ["The learned potential PET-OMat, first guess at the structure, which DFT may not use (12 atoms): 8 s on 4 vCPUs (Intel Xeon).", "r²SCAN single point (12 atoms, 72 k-points, spin-polarised): 34 s on 4 vCPUs (Intel Xeon).", "r²SCAN single point, 20 runs: from 5 s (12 atoms, 240 k-points, light settings) to 5.1 min (24 atoms, 384 k-points, spin-polarised) on 16 vCPUs, summing to 22 min.", "r²SCAN relaxation, 5 runs (spin-polarised): from 25 s (12 atoms, 280 k-points, 5 steps) to 7.1 min (24 atoms, 384 k-points, 5 steps) on 16 vCPUs, summing to 15 min.", "r²SCAN single point, 5 runs (24 atoms, 120 k-points, spin-polarised, light settings): 90 s to 4.0 min each on 16 vCPUs, summing to 15 min.", "r²SCAN single point with band energies, 2 runs (12 atoms, 768 k-points, bands at 434 k-points, spin-polarised): 96 s to 1.8 min each on 16 vCPUs.", "Together these used 15 vCPU-hours."]}}